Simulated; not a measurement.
{"formula": "LaCoRuSi2", "space_group": "I-4m2", "property": "plasma frequency and Fermi velocity", "method": {"name": "r²SCAN", "program": "The DFT code and BoltzTraP2 26.3.1", "known_error": "In our tests on 28 metals, its plasma frequencies missed the measured ones by 13% in the median and were mostly too high, most of all in the magnets Fe and FeSn, at 1.7 and 2.6 times the measured."}, "notes": ["BoltzTraP2 interpolated the bands from 264 irreducible k-points. The sums over the Fermi surface are at 300 K, without spin–orbit coupling. The plasma frequency is Drude's, unscreened. All electrons are taken to have one mean free path λ, which isn't calculated. Correlations that make electrons heavier are left out.", "The remaining notes are on the crystal's structure and ground state.", "r²SCAN puts the magnetic metals Cr, Fe and Co too low in energy beside many of their compounds, so one that has been made can seem unstable, most of all where that element is among its competing phases."], "structure": {"cell": {"a": 4.083, "c": 10.191}, "sites": [["La", "2a", 0, 0, 0], ["Co", "2c", 0, 0.5, 0.25], ["Ru", "2d", 0, 0.5, 0.75], ["Si", "4e", 0, 0, 0.3607]], "relaxed_in": "r²SCAN", "starting_structure": "a calculated one from the Open Quantum Materials Database"}, "values": {"plasma_frequency_eV": 3.9, "rms_fermi_velocity_1e5_m_per_s": 4.09, "resistivity_times_mean_free_path_1e-16_ohm_m2": 15.3, "lowest_plasma_frequency_eV": 3.09, "highest_plasma_frequency_eV": 5.16, "resistivity_times_mean_free_path_along_best_axis_1e-16_ohm_m2": 9.73, "resistivity_times_mean_free_path_along_worst_axis_1e-16_ohm_m2": 21.5}, "ground_state": {"method": "r²SCAN", "program": "dft", "energy_above_hull_meV_per_atom": 13, "magnetic_order": "none"}, "notes_on_the_results": {"notes": ["The plasma frequency is 3.09 eV in the ab plane and 5.16 along c, with a root mean square of 3.90. On their own k-mesh, these sums have 0.59 states per eV and atom at the Fermi level.", "The resistivity times λ is 21.5 × 10⁻¹⁶ Ω m² in the ab plane and 9.73 along c, with a harmonic mean of 15.3."]}, "run_times": {"this_property": ["r²SCAN single point with band energies, 3 runs (5 atoms, 512 k-points): from 15 s (bands at 89 k-points) to 23 s (bands at 320 k-points) on 4 vCPUs (AMD EPYC), summing to 59 s.", "BoltzTraP2, band interpolation and Boltzmann transport, 2 runs (5 atoms, 5 bands): 3 s (264 irreducible k-points) and 4 s (89 irreducible k-points) on 4 vCPUs (AMD EPYC).", "Together these used 4.4 vCPU-minutes."]}}